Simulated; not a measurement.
{"material": "amorphous Zn₃₈Ga₃₇In₂₅ oxide", "nominal_atomic_percent": {"Ga": 16.02, "In": 10.82, "O": 56.71, "Zn": 16.45}, "how_its_cells_were_made": "The learned potential PET-MAD-S 1.6 cooled 6 melts of about 98 atoms (starting temperature 2700 to 3700 K) at 60 to 80 K/ps, with its pressure corrected to DFT's, to 45% of their starting temperature, and then to 300 K in a few ps. VASP, in r²SCAN+rVV10 without spin, then relaxed each glass's atoms and volume at 0 K. Springs kept the hot anions from pairing. So fast a quench leaves more disorder than a real glass has, and the composition may really crystallise or unmix.", "cells": 5, "density": {"method": "The volume that VASP's r²SCAN+rVV10 gave after the learned potential's quench.", "known_error": "It was 4% from the measured density (root mean square) in 45 oxide glasses and dense films.", "g_per_cm3": 5.71}, "thermal_conductivity": {"method": "Calculated by the harmonic theory of Allen and Feldman, in r²SCAN+rVV10 without spin, by our plane-wave PAW DFT code. That relaxed each cell's atoms again at its volume, to 0.003 eV/Å, and found its force constants by perturbation theory, at 500 eV and Γ. They were interpolated to 4×4×4 wavevectors, with the long-ranged forces of the Born charges. A mode's diffusivity sums its couplings to the others by the heat flux, and we gave that sum's delta function a Gaussian's standard deviation of 0.97 to 1 meV, which is four spacings of the lower half of the modes. The modes have Bose–Einstein statistics, and the structure is frozen at every temperature. Anharmonicity, the long free paths of sound waves, any electrons' heat and a film's interfaces are left out.", "known_error": "It usually reads low, and it failed its check on films. For about 55 bulk oxide glasses at room temperature, it gave a median 0.8 of the measured value, and 0.65 to 1.1 for eight in ten. About a quarter of those were measured as diffusivities, which we multiplied by our own heat capacities. For 19 oxide and nitride films the median was 0.8 too, but that range was 0.5 to 1.6, and it predicted the changes between one laboratory's films no better than assuming none. In–Zn and In–Ga–Zn oxides read 0.45 to 0.75, and no oxide of Hf or Zr could be checked. Other temperatures are nearly unchecked, and the cold values can be much lower still, as Si₃N₄'s was at 100 K.", "numerical_tests": "In tests on three to fourteen oxide cells each, other k-points, a higher cutoff or HSE06 moved the value at 300 K by under 2%. Twice the atoms moved Al₂O₃'s by 2%, and SiO₂'s by −1 ± 8%. VASP's force constants, with our own sum, agreed within 3% in two cells.", "cautions": ["Some of these results are doubtful; see the notes after them."], "at_300_k_w_per_m_k": 0.771, "its_standard_error_over_the_cells": 0.01, "by_cell_at_300_k_w_per_m_k": {"1": 0.8, "2": 0.793, "3": 0.75, "4": 0.758, "5": 0.755}, "thermal_diffusivity_at_300_k_mm2_per_s": 0.302, "by_temperature_w_per_m_k": {"100 K": 0.455, "150 K": 0.586, "200 K": 0.672, "250 K": 0.731, "300 K": 0.771, "400 K": 0.82, "500 K": 0.847, "600 K": 0.863}, "notes_on_the_results": {"cautions": ["In cell 2, the Bragg reflections are near or over our limit for a glass, so there may be some crystalline order.", "In cell 4, some interpolated modes away from Γ are imaginary, and are left out."]}}, "minimum_thermal_conductivity": {"method": "Cahill and Pohl's formula, for comparison, with the speeds of sound from Voigt's averages of VASP's r²SCAN+rVV10 elastic constants. For those a learned potential proposed how the ions follow a strain.", "known_error": "For about 75 oxides and nitrides, the value at 300 K was a median 1.0 times the measured one, and 0.7 to 1.6 for eight in ten. Such cells' Young's moduli average about a fifth under the measured ones, so the speeds are probably a tenth low.", "longitudinal_and_transverse_speeds_km_per_s": [4.96, 2.48], "at_300_k_w_per_m_k": 0.91, "at_high_temperature_w_per_m_k": 1.0}, "thermodynamics": {"method": "Our harmonic sums over the same r²SCAN+rVV10 modes of our DFT code, at constant volume.", "known_error": "They weren't checked against measurements. They leave out anharmonicity, expansion, the glass transition and the configurational entropy.", "heat_capacity_j_per_g_k": {"100 K": 0.204, "150 K": 0.293, "200 K": 0.36, "250 K": 0.41, "300 K": 0.446, "400 K": 0.492, "500 K": 0.518, "600 K": 0.533}, "vibrational_entropy_at_300_k_j_per_k_and_mole_of_atoms": 21.9, "zero_point_energy_mev_per_atom": 63.2}, "vibrations": {"method": "Our sums over the same harmonic r²SCAN+rVV10 modes and Allen–Feldman diffusivities of our DFT code, with the cells pooled. A participation ratio is 1 where all atoms share a mode's energy equally.", "known_error": "They weren't checked against measurements. In four cells of various glasses, VASP's wavenumbers agreed within about 5 cm⁻¹ (root mean square). So small a cell describes the lowest band poorly, and overstates a localised mode's participation ratio.", "columns": ["per cent of the modes", "their mean diffusivity in mm²/s", "per cent of the conductivity at 300 K", "their mean participation ratio at Γ", "per cent of the infrared intensity at Γ, by the Born charges of every cell"], "by_wavenumber_per_cm": {"0 to 50": [1.9, 0.847, 6.8, 0.21, 0.3], "50 to 100": [9.5, 0.457, 18.3, 0.3, 1.1], "100 to 150": [12.4, 0.403, 20.6, 0.35, 2.2], "150 to 200": [10.4, 0.364, 15.1, 0.39, 3.8], "200 to 250": [8.5, 0.294, 9.7, 0.41, 4.9], "250 to 300": [7.8, 0.217, 6.2, 0.36, 6.2], "300 to 350": [6.3, 0.185, 4.1, 0.3, 7.9], "350 to 400": [5.1, 0.185, 3.1, 0.23, 10.6], "400 to 450": [5.3, 0.199, 3.2, 0.22, 14.0], "450 to 500": [5.9, 0.213, 3.5, 0.22, 15.0], "500 to 550": [5.8, 0.221, 3.3, 0.23, 11.0], "550 to 600": [5.9, 0.186, 2.6, 0.21, 7.7], "600 to 650": [5.1, 0.165, 1.8, 0.17, 5.5], "650 to 700": [4.8, 0.133, 1.2, 0.14, 5.1], "700 to 750": [3.6, 0.081, 0.5, 0.08, 3.1], "750 to 800": [1.6, 0.045, 0.1, 0.04, 1.5], "800 to 850": [0.1, 0.005, 0.0, 0.01, 0.1]}}, "dielectric_response": {"method": "Perturbation theory in r²SCAN+rVV10 by our DFT code, on a shifted 2×2×2 mesh, with the ions' part from the harmonic modes at Γ. One soft mode can dominate that part in a cell, so these are medians over every cell.", "known_error": "These weren't themselves checked against measurements. In 356 oxide cells both constants were a median 2% above those of a method in VASP, whose static constant erred by about 25% against measured oxides. That one was 1.6 to 1.8 times too high for five of nine films with much La or Zr, and only 0.4 to 0.6 of the four highest measured constants, those of Nb₂O₅, SrTa₂O₆, LaLuO₃ and a bismuth borate.", "electronic_dielectric_constant": 3.99, "static_dielectric_constant": 14.1, "mean_born_charges_e": {"Ga": 2.87, "In": 3.18, "O": -2.03, "Zn": 2.13}}, "notes_on_the_results": {"remarks": ["One melt gave no relaxation. The relaxation stalled."]}, "run_times": ["r²SCAN+rVV10 relaxation, perturbation theory with a field and Allen–Feldman sums in our DFT code, 5 runs (97 atoms): 592 to 760 s each on 16 vCPUs (AMD EPYC)."]}